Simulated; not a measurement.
{"formula": "CsNaNbOF5", "space_group": "Pbcn", "property": "spin–orbit splittings at the band edges", "method": {"name": "r²SCAN with spin–orbit coupling", "program": "dft", "known_error": "In our tests on 11 semiconductors with no atom heavier than tellurium, r²SCAN's split-off energies were typically 5% under the measured ones (in Carrier and Wei, arXiv:cond-mat/0403409), while its gaps are usually too narrow, and its spin splittings have had only one test against measurement (Sakano et al., arXiv:1205.3005)."}, "notes": ["The bands, and so the gap, were made self-consistent with spin–orbit coupling, with no atom moved.", "The crystal has an inversion, which with time reversal keeps every level twofold, so no band's spins are split.", "Coordinates of k are in the reciprocal axes of the conventional cell.", "The remaining notes are on the crystal's structure and ground state.", "In a wide-gap oxide of Ti, V, Nb, Ta, Mo or W, the gap in r²SCAN is typically 0 to 15% below the measured edge of absorption, by our tests."], "values": {"r²SCAN_gap_without_the_coupling_eV": 5.13, "r²SCAN_gap_with_the_coupling_eV": 5.12, "valence_top_at": "near k = (0.5, 0.17, 0)", "conduction_bottom_at": "Γ", "valence_spin_splitting_meV": 0, "valence_spin_splitting_coefficient_α_eV_Å": 0, "conduction_spin_splitting_meV": 0, "conduction_spin_splitting_coefficient_α_eV_Å": 0}, "structure": {"cell": {"a": 8.338, "b": 13.301, "c": 11.162}, "sites": [["Cs", "4c", 0, 0.0756, 0.25], ["Cs", "4c", 0, 0.6129, 0.25], ["Na", "8d", 0.2464, 0.3541, 0.0782], ["Nb", "8d", 0.2453, 0.3659, 0.4175], ["O", "8d", 0.2177, 0.4115, 0.2717], ["F", "8d", 0.0213, 0.3777, 0.4668], ["F", "8d", 0.0232, 0.1543, 0.9032], ["F", "8d", 0.2078, 0.0036, 0.9901], ["F", "8d", 0.2198, 0.2215, 0.3863], ["F", "8d", 0.2263, 0.1865, 0.0941]], "relaxed_in": "r²SCAN", "starting_structure": "a measured one from the Crystallography Open Database"}, "ground_state": {"method": "r²SCAN", "program": "dft", "energy_above_hull_meV_per_atom": 0, "magnetic_order": "none"}, "notes_on_the_results": {"notes": ["Without the coupling, neither edge is a threefold level that lies clear of the other bands, so no split-off energy is given."]}, "run_times": {"this_property": ["r²SCAN+SOC single point with band energies (72 atoms, 12 k-points, with a search for the band edges over many further k-points): 95 s on 16 vCPUs (Intel Xeon)."]}}